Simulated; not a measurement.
{"formula": "Na3Sc3SnO8", "space_group": "R-3m", "property": "relaxed structure and formation energy", "method": {"name": "r²SCAN", "program": "dft", "known_error": "On oxides and halides in our tests, it missed measured formation enthalpies by 0.07 eV per atom and volumes by 1% on average. Its competing phases and elements may have used any of our builds. Put on one zero, their energies agreed within 0.13 meV per atom in nine of ten, but about one magnetic run in fifty ended in another state."}, "notes": ["A learned potential took the relaxation's first steps, and DFT finished it. No distortion of lower symmetry was looked for, except any that an order of spins or orbitals brings, so the crystal may be unstable against one.", "The values with spin–orbit coupling rest on a further run, with no atom moved. All the others leave it out.", "The hull is built from a list of measured and predicted phases of these elements, in the same method. Most of those were relaxed by a learned potential and then loosely by DFT, which in a few left the potential's cell as it was.", "In our tests the cohesive energies of 22 transition metals missed by 0.4 eV per atom on average, and a compound carries its elements' errors in proportion.", "A label such as O1 counts that element's sites, in the structure's order.", "Our list of phases has no other structure of this formula, so none was compared.", "The gap in r²SCAN is typically 20 to 30% too narrow, by our tests."], "structure": {"cell": {"a": 6.317, "c": 16.408}, "sites": [["Na", "9d", 0.5, 0, 0.5], ["Sc", "9e", 0.5, 0, 0], ["Sn", "3a", 0, 0, 0], ["O", "6c", 0, 0, 0.2675], ["O", "18h", 0.1619, 0.8381, 0.0661]], "relaxed_in": "r²SCAN", "before_relaxation": {"source": "a calculated one from the Alexandria database", "space_group": "R-3m", "cell": {"a": 6.377, "c": 16.682}, "sites": [["Na", "9d", 0.5, 0, 0.5], ["Sc", "9e", 0.5, 0, 0], ["Sn", "3a", 0, 0, 0], ["O", "6c", 0, 0, 0.2681], ["O", "18h", 0.1626, 0.8374, 0.066]]}}, "values": {"formation_energy_eV_per_atom": -2.837, "energy_above_hull_meV_per_atom": 49, "cohesive_energy_eV_per_atom": 5.59, "band_gap_eV": 4.0, "gap_is_direct": false, "least_direct_gap_eV": 4.05, "density_g_per_cm3": 3.96, "volume_Å3_per_atom": 12.6, "magnetic_order": "none", "formation_energy_with_spin_orbit_eV_per_atom": -2.836, "band_gap_with_spin_orbit_eV": 4.0, "least_direct_gap_with_spin_orbit_eV": 4.04, "dimensions_of_bonding": 3, "is_polar": false, "nearest_neighbours_Å": {"Sn–O": 2.08, "Sc–O": 2.12, "Na–O": 2.44}, "neighbours": {"Na": "6 O (4 at 2.44 and 2 at 2.46 Å) [NaO₆ octahedron, angles 78 to 102°]", "Sc": "6 O (2 at 2.12 and 4 at 2.15 Å) [ScO₆ octahedron, angles 82 to 98°]", "Sn": "6 O at 2.08 Å [SnO₆ octahedron, angles 85 to 95°]", "O1": "3 Sc at 2.12 Å and 3 Na at 2.46 Å", "O2": "1 Sn at 2.08 Å, 2 Sc at 2.15 Å and 2 Na at 2.44 Å"}, "shortest_distances_of_other_pairs_Å": {"Na–Na": 3.16, "Sc–Sc": 3.16, "Sc–Sn": 3.16, "Na–Sc": 3.29, "Na–Sn": 3.29}, "lowest_mixture_of_other_formulas": [{"formula": "Na2SnO3", "space_group": "C2/m", "share_of_atoms": 0.4, "formation_energy_eV_per_atom": -1.925, "structure_is_from": "the Materials Project"}, {"formula": "Sc2O3", "space_group": "Ia-3", "share_of_atoms": 0.333, "formation_energy_eV_per_atom": -3.857, "structure_is_from": "the Materials Project"}, {"formula": "NaScO2", "space_group": "R-3m", "share_of_atoms": 0.267, "formation_energy_eV_per_atom": -3.114, "structure_is_from": "the Materials Project"}], "energy_above_that_mixture_meV_per_atom": 49}, "notes_on_the_results": {"notes": ["Through its 6 O, Na shares edges with 4 Na, 4 Sc and 2 Sn, and corners with 6 Sc. Through its 6 O, Sc shares edges with 4 Na, 4 Sc and 2 Sn, and corners with 6 Na. Through its 6 O, Sn shares edges with 6 Na and 6 Sc.", "The formation energy is relative to bcc Na, hcp Sc (ferromagnetic in r²SCAN, unlike the real metal; the moments lower that metal by about 40 meV per Sc atom), grey Sn and O₂ molecules.", "No moments survive from a start with parallel spins.", "The band gap is indirect, from the zone-boundary point k = (0, 0.5, 1) to Γ. The least direct gap lies at Γ. Here k is in the reciprocal axes of the conventional cell."]}, "run_times": {"relaxation_and_ground_state": ["The learned potential PET-MAD, first guess at the structure, which DFT may not use (15 atoms): 14 s on 4 vCPUs (AMD EPYC).", "r²SCAN single point, 3 runs (15 atoms): from 8 s (50 k-points) to 18 s (4×4×4 k-mesh, spin-polarised) on 4 vCPUs (Intel Xeon), summing to 40 s.", "r²SCAN relaxation (15 atoms, 4×4×4 k-mesh, 5 steps): 14 s on 4 vCPUs (Intel Xeon).", "r²SCAN single point with band energies, 3 runs (15 atoms, 4×4×4 k-mesh): from 10 s (bands at 19 k-points) to 16 s (bands at 60 k-points) on 4 vCPUs (Intel Xeon), summing to 36 s.", "r²SCAN+SOC single point with band energies (15 atoms, 50 k-points, bands at 8 k-points): 8 s on 16 vCPUs (Intel Xeon).", "Together these used 9.1 vCPU-minutes."]}}